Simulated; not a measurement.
{"material": "Fddd TiSi₂(111) on P6/mmm BaAg₅(10-10)", "family": "joints between two conductors", "design": {"substrate": "BaAg5", "film": "TiSi2", "fit": 1}, "method": "One abrupt interface between two stoichiometric slabs in vacuum, at 0 K, with the film strained to the substrate. Indices are on the axes of each space group's standard setting. Each crystal was relaxed beforehand in r²SCAN+rVV10 in VASP. The learned potential PET-MAD ranked its faces and endings, and with D3 chose the arrangement, and but for magnetic metals and some other magnets set the film's thinning and inner displacements and each slab's far face, which DFT holds as they are. r²SCAN+rVV10 in our DFT code (PAW, 480 eV, dipole correction) relaxed up to 6 Å on each side of the interface, and the same atoms of each slab alone, for up to three pairs of endings. The values are those of the pair with the highest work of separation less the cost of its two cuts, which is the potential's less what the bare slabs gain in DFT.", "check_against_measurements": {"summary": "The works were compared with published values for 30 pairs. The 6 pairs of solid elements, whose values rest on estimated surface energies, were 0.27 J/m² off (root mean square), but the 24 of a metal on a carbide, nitride or boride, mostly measured as liquid drops and then raised by 28% (the median by which the solid metals' calculated surface energies exceed their liquids' measured surface tensions), were 1.3 J/m² too high on average, and their differences hardly beat predicting none (1.15 against 1.26 J/m²). The work functions of 41 faces, nearly all of elements, were 0.31 eV off, and 0.11 eV too low on average. Works between other compounds, and the distance, are unchecked. About a fifth of the library was added after this comparison: most of its magnets, ordered alloys and semimetals, every crystal of over 24 atoms, and those with Pr, Nd or a noble gas.", "properties": {"work of separation": {"bar": "missed, with an error in a change of 1.18 J/m², against a bar of 0.45 and 1.44 for predicting no change", "least_change_taken_as_resolved": "1.45 J/m²"}, "contact potential": {"bar": "missed, with an error in a change of 0.41 eV, against a bar of 0.30 and 0.82 for predicting no change", "least_change_taken_as_resolved": "0.45 eV"}}}, "warnings": ["Nothing tests how far the two crystals would react in time, or whether this interface could be grown. Other faces, endings or oxygen contents can give very different values."], "substrate": {"formula": "BaAg5", "space_group": "P6/mmm", "lattice_lengths_A": [5.825, 5.825, 4.541], "face": "(10-10)", "cells_in_the_ending": 1, "outer_planes_before_relaxing": "BaAg, Ag at 1.7 Å, Ag₂ at 2.5 Å", "on_the_relaxed_bare_face": "each element's outermost atom lies at a depth of 0.0 Å for Ba and 0.2 Å for Ag", "bare_work_function_eV": 2.82}, "film": {"formula": "TiSi2", "space_group": "Fddd", "lattice_lengths_A": [4.777, 8.226, 8.508], "face": "(111)", "cells_in_the_ending": 1, "outer_planes_before_relaxing": "Si, Si at 0.9 Å, Ti at 1.3 Å, Ti at 2.2 Å (the cut goes through a plane of Si₂, and leaves it partly filled, with Si)", "on_the_relaxed_bare_face": "each element's outermost atom lies at a depth of 0.0 Å for Si and 1.0 Å for Ti", "note": "The lattice lengths are the unstrained crystal's, and the bare levels the strained film's.", "bare_work_function_eV": 4.55}, "fit": "5 cells of TiSi₂(111) on 4 of BaAg₅(10-10), with [2-1-1] along [1-213], in 105.8 Å² and 192 atoms; the film is strained by −2.0% and −4.0% in the plane and +1.6% along its normal", "values": {"work_of_separation_J_per_m2": 1.72, "shortest_distance_across_A": 2.4, "contact_potential_eV": 1.73}, "standard_errors": {}, "definitions": {"work_of_separation_J_per_m2": "The energy to part the interface into two relaxed slabs, with the film still strained.", "shortest_distance_across_A": "The shortest distance between an atom of the substrate and one of the film.", "contact_potential_eV": "The film's work function less the substrate's, on the bare faces that join."}, "search": ["the learned potential PET-MAD, with D3's dispersion, relaxed 32 placings of 2 pairs of endings, and has a work of separation of 1.90 J/m² for this one", "BaAg₅ ends, before relaxing and in one cell of its face, in BaAg, Ag at 1.7 Å, Ag₂ at 2.5 Å", "TiSi₂ ends, before relaxing and in one cell of its face, in Si, Si at 0.9 Å, Ti at 1.3 Å, Ti at 2.2 Å (the cut goes through a plane of Si₂, and leaves it partly filled, with Si)"], "other_endings": ["in the same DFT with BaAg₅ ending in Ag, Ag₂ at 0.8 Å, Ag at 1.7 Å, which ranks 0.17 J/m² behind: contact potential +0.36 eV and work of separation 1.55 J/m², with a bare work function of 4.19 eV for BaAg₅ and Si–Ag nearest across (its joined cell's furthest atom, of Si, moved 1.13 Å)"], "bonding": "shortest distance across 2.40 Å (Si–Ag, the film's atom first); contacts within 1.17 times their covalent radii and 0.7 Å of both atoms' shortest: Si–Ag 3.8 per nm² at 2.40–2.76 Å, Ti–Ag 0.9 per nm² at 3.07 Å, Si–Ba 8.5 per nm² at 3.14–3.74 Å, Ti–Ba 0.9 per nm² at 3.87 Å", "structure": {"cell_A": [[4.541, 5.825, 0.0], [-9.081, 11.65, 0.0], [0.0, 0.0, 43.2]], "symbols": "Ag Ag Ag Ag Ba Ag Ag Ag Ag Ag Ba Ag Ag Ag Ag Ag Ba Ag Ag Ag Ag Ag Ba Ag Ag Ag Ag Ag Ba Ag Ag Ag Ag Ag Ba Ag Ag Ag Ag Ag Ba Ag Ag Ag Ag Ag Ba Ag Ag Ag Ag Ag Ba Ag Ag Ag Ag Ag Ba Ag Ag Ag Ag Ag Ba Ag Ag Ag Ag Ag Ba Ag Si Si Ti Ti Si Si Si Si Ti Ti Si Si Si Si Ti Ti Si Si Si Si Ti Ti Si Si Si Si Ti Ti Si Si Si Si Ti Ti Si Si Si Si Ti Ti Si Si Si Si Ti Ti Si Si Si Si Ti Ti Si Si Si Si Ti Ti Si Si Si Si Ti Ti Si Si Si Si Ti Ti Si Si Si Si Ti Ti Si Si Si Si Ti Ti Si Si Si Si Ti Ti Si Si Si Si Ti Ti Si Si Si Si Ti Ti Si Si Si Si Ti Ti Si Si Si Si Ti Ti Si Si Si Si Ti Ti Si Si", "substrate_atoms": 72, "positions_from_the_learned_potential_A": [[-0.0, 11.65, 6.83], [-2.27, 7.25, 7.58], [-2.27, 10.23, 7.58], [-4.54, 8.74, 8.18], [-0.01, 11.65, 10.02], [-2.27, 8.74, 10.01], [-4.54, 8.74, 11.69], [-2.27, 10.19, 12.53], [-2.27, 7.28, 12.53], [-4.54, 11.65, 13.37], [-4.54, 8.74, 15.05], [-2.27, 5.82, 15.05], [-4.5, 5.82, 16.77], [-2.21, 7.3, 17.6], [-2.26, 10.2, 17.56], [-4.51, 8.7, 18.25], [-4.59, 5.91, 20.24], [-2.25, 8.78, 20.1], [-4.55, 11.65, 6.83], [-2.27, 13.07, 7.58], [-6.81, 10.23, 7.58], [-4.54, 14.56, 8.18], [-4.55, 11.65, 10.02], [-2.27, 14.56, 10.01], [-4.54, 14.56, 11.69], [-6.81, 10.19, 12.53], [-2.27, 13.11, 12.53], [-4.54, 17.47, 13.37], [-4.54, 14.56, 15.05], [-2.27, 11.65, 15.05], [-4.56, 11.64, 16.76], [-2.27, 13.06, 17.46], [-6.83, 10.16, 17.47], [-4.58, 14.46, 18.26], [-4.63, 11.46, 20.2], [-2.3, 14.42, 19.82], [4.54, 5.83, 6.83], [-6.81, 13.07, 7.58], [2.27, 4.41, 7.58], [-0.0, 2.91, 8.18], [4.53, 5.82, 10.02], [2.27, 2.91, 10.01], [0.0, 2.91, 11.69], [2.27, 4.37, 12.53], [-6.81, 13.11, 12.53], [0.0, 5.82, 13.37], [-0.0, 2.91, 15.05], [-6.81, 11.65, 15.05], [4.52, 5.84, 16.71], [-6.86, 13.1, 17.53], [2.27, 4.41, 17.56], [-0.02, 2.97, 18.39], [-8.9, 11.55, 20.08], [2.27, 2.99, 19.97], [-0.0, 5.83, 6.83], [2.27, 7.25, 7.58], [-2.27, 4.41, 7.58], [-0.0, 8.74, 8.18], [-0.01, 5.82, 10.02], [2.27, 8.74, 10.01], [-0.0, 8.74, 11.69], [-2.27, 4.37, 12.53], [2.27, 7.28, 12.53], [-0.0, 11.65, 13.37], [-0.0, 8.74, 15.05], [2.27, 5.82, 15.05], [0.02, 5.85, 16.73], [2.29, 7.33, 17.61], [-2.23, 4.42, 17.66], [0.05, 8.85, 18.35], [0.12, 6.05, 20.14], [-2.19, 2.99, 20.35], [-4.07, 9.01, 36.37], [-1.44, 11.43, 35.82], [0.73, 7.91, 35.39], [-1.91, 9.03, 34.63], [0.19, 10.31, 34.01], [-2.47, 11.37, 33.29], [-0.35, 7.91, 32.95], [-2.99, 8.97, 32.02], [-0.91, 10.24, 31.66], [0.96, 7.84, 30.79], [-1.48, 7.92, 30.41], [0.38, 10.19, 29.51], [-2.03, 10.19, 29.19], [-0.17, 7.79, 28.28], [-2.62, 7.88, 27.91], [-0.75, 10.14, 27.03], [-3.2, 10.24, 26.66], [-1.31, 7.82, 25.73], [0.79, 9.0, 25.41], [-1.85, 10.09, 24.62], [-4.29, 5.53, 24.05], [-2.44, 7.77, 23.25], [-0.29, 8.97, 22.81], [-2.24, 10.2, 22.21], [-4.07, 13.67, 36.37], [-5.98, 10.27, 35.82], [-3.81, 6.74, 35.39], [-1.91, 13.69, 34.63], [-4.35, 9.14, 34.01], [-7.01, 10.21, 33.29], [-4.9, 6.74, 32.95], [-2.99, 13.63, 32.02], [-5.45, 9.08, 31.66], [-3.58, 6.68, 30.79], [-1.48, 12.58, 30.41], [-4.16, 9.03, 29.51], [-6.57, 9.02, 29.19], [-4.71, 6.63, 28.28], [-2.62, 12.54, 27.91], [-5.28, 8.98, 27.04], [-3.19, 14.89, 26.68], [-1.29, 12.48, 25.75], [-3.73, 7.84, 25.41], [-6.38, 8.95, 24.65], [-4.28, 10.2, 24.09], [-2.44, 12.48, 23.31], [-4.85, 7.87, 22.96], [-6.77, 9.08, 22.17], [0.47, 5.52, 36.37], [-1.44, 2.11, 35.82], [-3.81, 16.06, 35.39], [2.63, 5.53, 34.63], [0.19, 0.99, 34.01], [2.07, 7.88, 33.29], [-4.9, 16.06, 32.95], [1.56, 5.47, 32.02], [3.63, 6.75, 31.66], [-3.58, 16.0, 30.79], [3.06, 4.42, 30.41], [0.38, 0.87, 29.51], [2.51, 6.69, 29.19], [-4.71, 15.95, 28.28], [1.92, 4.38, 27.91], [3.78, 6.65, 27.04], [1.32, 6.74, 26.69], [3.23, 4.34, 25.74], [-8.25, 11.31, 25.49], [2.65, 6.62, 24.66], [0.24, 2.02, 24.09], [2.1, 4.3, 23.24], [4.25, 5.48, 23.15], [2.45, 6.76, 22.23], [0.47, 0.86, 36.37], [-5.98, 14.93, 35.82], [-3.81, 11.4, 35.39], [-6.45, 12.52, 34.63], [-4.35, 13.8, 34.01], [2.07, 3.22, 33.29], [-4.9, 11.4, 32.95], [-7.53, 12.46, 32.02], [-5.45, 13.74, 31.66], [-3.58, 11.34, 30.79], [-6.02, 11.41, 30.41], [-4.16, 13.69, 29.51], [-6.57, 13.68, 29.19], [-4.71, 11.29, 28.28], [-7.16, 11.37, 27.91], [-5.29, 13.64, 27.05], [1.33, 2.08, 26.68], [-5.83, 11.34, 25.76], [-3.71, 12.5, 25.46], [-6.41, 13.64, 24.64], [-4.26, 14.85, 24.12], [-6.97, 11.3, 23.37], [-4.86, 12.54, 23.11], [-6.82, 13.6, 22.17], [0.47, 10.18, 36.37], [-1.44, 6.77, 35.82], [0.73, 3.25, 35.39], [-1.91, 4.37, 34.63], [0.19, 5.65, 34.01], [-2.47, 6.71, 33.29], [-0.35, 3.25, 32.95], [-2.99, 4.31, 32.02], [-0.91, 5.58, 31.66], [0.96, 3.18, 30.79], [-1.48, 3.26, 30.41], [0.38, 5.53, 29.51], [-2.03, 5.53, 29.19], [-0.17, 3.13, 28.28], [1.92, 9.04, 27.91], [-0.76, 5.48, 27.03], [-3.21, 5.58, 26.67], [-1.31, 3.17, 25.74], [0.81, 4.34, 25.41], [-1.86, 5.44, 24.66], [0.24, 6.7, 24.04], [2.08, 8.96, 23.31], [-0.29, 4.27, 22.95], [-2.2, 5.46, 22.28]], "relaxed_positions_A": [[-0.0, 11.65, 6.83], [-2.27, 7.25, 7.58], [-2.27, 10.23, 7.58], [-4.54, 8.74, 8.18], [-0.01, 11.65, 10.02], [-2.27, 8.74, 10.01], [-4.54, 8.74, 11.69], [-2.27, 10.19, 12.53], [-2.27, 7.28, 12.53], [-4.54, 11.65, 13.37], [-4.54, 8.74, 15.05], [-2.27, 5.82, 15.05], [-4.5, 5.81, 16.79], [-2.23, 7.28, 17.6], [-2.26, 10.19, 17.55], [-4.52, 8.71, 18.28], [-4.6, 5.88, 20.25], [-2.32, 8.79, 20.06], [-4.55, 11.65, 6.83], [-2.27, 13.07, 7.58], [-6.81, 10.23, 7.58], [-4.54, 14.56, 8.18], [-4.55, 11.65, 10.02], [-2.27, 14.56, 10.01], [-4.54, 14.56, 11.69], [-6.81, 10.19, 12.53], [-2.27, 13.11, 12.53], [-4.54, 17.47, 13.37], [-4.54, 14.56, 15.05], [-2.27, 11.65, 15.05], [-4.56, 11.65, 16.77], [-2.26, 13.07, 17.44], [-6.83, 10.14, 17.43], [-4.59, 14.46, 18.25], [-4.65, 11.52, 20.19], [-2.32, 14.48, 19.79], [4.54, 5.83, 6.83], [-6.81, 13.07, 7.58], [2.27, 4.41, 7.58], [-0.0, 2.91, 8.18], [4.53, 5.82, 10.02], [2.27, 2.91, 10.01], [0.0, 2.91, 11.69], [2.27, 4.37, 12.53], [-6.81, 13.11, 12.53], [0.0, 5.82, 13.37], [0.0, 2.91, 15.05], [-6.81, 11.65, 15.05], [4.51, 5.83, 16.72], [-6.87, 13.09, 17.53], [2.27, 4.4, 17.56], [-0.02, 2.93, 18.37], [-8.91, 11.53, 20.08], [2.28, 2.95, 19.95], [-0.0, 5.83, 6.83], [2.27, 7.25, 7.58], [-2.27, 4.41, 7.58], [-0.0, 8.74, 8.18], [-0.01, 5.82, 10.02], [2.27, 8.74, 10.01], [0.0, 8.74, 11.69], [-2.27, 4.37, 12.53], [2.27, 7.28, 12.53], [0.0, 11.65, 13.37], [0.0, 8.74, 15.05], [2.27, 5.82, 15.05], [0.0, 5.82, 16.74], [2.27, 7.31, 17.6], [-2.24, 4.4, 17.67], [0.02, 8.82, 18.38], [0.09, 5.97, 20.12], [-2.25, 2.86, 20.24], [-4.08, 9.02, 36.44], [-1.44, 11.44, 35.89], [0.73, 7.92, 35.46], [-1.91, 9.04, 34.7], [0.19, 10.32, 34.08], [-2.47, 11.38, 33.36], [-0.36, 7.92, 33.02], [-2.99, 8.98, 32.09], [-0.91, 10.25, 31.73], [0.96, 7.85, 30.86], [-1.48, 7.93, 30.48], [0.38, 10.2, 29.58], [-2.03, 10.2, 29.26], [-0.17, 7.8, 28.35], [-2.62, 7.89, 27.98], [-0.74, 10.13, 27.09], [-3.18, 10.24, 26.71], [-1.28, 7.83, 25.79], [0.81, 9.02, 25.44], [-1.84, 10.1, 24.63], [-4.28, 5.53, 24.09], [-2.42, 7.82, 23.29], [-0.29, 9.04, 22.86], [-2.28, 10.2, 22.18], [-4.08, 13.68, 36.44], [-5.98, 10.28, 35.89], [-3.81, 6.76, 35.46], [-1.91, 13.7, 34.7], [-4.35, 9.15, 34.08], [-7.01, 10.22, 33.36], [-4.9, 6.75, 33.02], [-2.99, 13.64, 32.09], [-5.45, 9.09, 31.73], [-3.58, 6.69, 30.86], [-1.48, 12.59, 30.48], [-4.16, 9.04, 29.58], [-6.57, 9.03, 29.26], [-4.71, 6.64, 28.35], [-2.62, 12.55, 27.98], [-5.28, 8.97, 27.09], [-3.18, 14.9, 26.73], [-1.27, 12.48, 25.8], [-3.72, 7.86, 25.46], [-6.38, 8.95, 24.65], [-4.28, 10.2, 24.1], [-2.42, 12.47, 23.34], [-4.83, 7.89, 22.99], [-6.76, 9.07, 22.15], [0.46, 5.53, 36.44], [-1.44, 2.12, 35.89], [-3.81, 16.07, 35.46], [2.63, 5.54, 34.7], [0.19, 1.0, 34.08], [2.07, 7.89, 33.36], [-4.9, 16.07, 33.02], [1.55, 5.48, 32.09], [3.63, 6.76, 31.73], [-3.58, 16.01, 30.86], [3.06, 4.43, 30.48], [0.38, 0.88, 29.58], [2.51, 6.7, 29.26], [-4.71, 15.96, 28.35], [1.92, 4.39, 27.98], [3.79, 6.64, 27.09], [1.34, 6.74, 26.73], [3.26, 4.34, 25.8], [-8.24, 11.34, 25.51], [2.66, 6.66, 24.67], [0.25, 2.04, 24.1], [2.14, 4.3, 23.27], [4.27, 5.52, 23.19], [2.45, 6.76, 22.22], [0.46, 0.87, 36.44], [-5.98, 14.94, 35.89], [-3.81, 11.41, 35.46], [-6.45, 12.53, 34.7], [-4.35, 13.81, 34.08], [2.07, 3.23, 33.36], [-4.9, 11.41, 33.02], [-7.53, 12.47, 32.09], [-5.45, 13.75, 31.73], [-3.58, 11.35, 30.86], [-6.02, 11.42, 30.48], [-4.16, 13.7, 29.58], [-6.57, 13.69, 29.26], [-4.71, 11.3, 28.35], [-7.16, 11.38, 27.98], [-5.28, 13.64, 27.1], [1.34, 2.08, 26.72], [-5.81, 11.33, 25.82], [-3.7, 12.52, 25.5], [-6.4, 13.65, 24.65], [-4.26, 14.86, 24.11], [-6.94, 11.29, 23.38], [-4.83, 12.55, 23.15], [-6.78, 13.63, 22.18], [0.46, 10.19, 36.44], [-1.44, 6.78, 35.89], [0.73, 3.26, 35.46], [-1.91, 4.38, 34.7], [0.19, 5.66, 34.08], [-2.47, 6.72, 33.36], [-0.36, 3.26, 33.02], [-2.99, 4.32, 32.09], [-0.91, 5.59, 31.73], [0.96, 3.19, 30.86], [-1.48, 3.27, 30.48], [0.38, 5.54, 29.58], [-2.03, 5.54, 29.26], [-0.17, 3.14, 28.35], [1.92, 9.05, 27.98], [-0.74, 5.47, 27.09], [-3.2, 5.58, 26.73], [-1.29, 3.17, 25.8], [0.82, 4.36, 25.44], [-1.85, 5.47, 24.68], [0.24, 6.71, 24.05], [2.11, 8.99, 23.29], [-0.25, 4.32, 23.01], [-2.17, 5.54, 22.3]], "largest_force_eV_per_A": 0.019}, "run_times": ["structure search with the learned potential PET-MAD and D3 (192 atoms): 255 s on 16 vCPUs (Intel Xeon).", "r²SCAN+rVV10 relaxation of a slab in our DFT code, 5 runs (72 to 192 atoms): 39 to 702 s each on 16 vCPUs (AMD EPYC).", "r²SCAN+rVV10 single point of a slab in our DFT code, 5 runs (72 to 192 atoms): 43 to 641 s each on 16 vCPUs (AMD EPYC, Intel Xeon)."]}